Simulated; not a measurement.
{"formula": "CsFeZrSe3", "space_group": "P2_1/m", "property": "orbital make-up of the electronic states", "method": {"name": "r²SCAN+rVV10, with Löwdin's projections of the states", "program": "our DFT code", "known_error": "In our tests on 61 crystals, our DFT code and VASP agreed within 0.05 eV on a centre and 1 point on a share nine times in ten, but another choice of orbitals often changes a share by 10 to 60% of itself, and typically moves a centre by 0.1 eV, or by 0.3 for an early metal's d and 0.7 for a metal's p."}, "notes": ["Our DFT code projects the states on free atoms' orbitals, made orthogonal by Löwdin's method, and our own script averages over energy, so counts and shares are approximate.", "A shell's centre is the mean energy of the middle 80% of its filled states, over all its element's atoms, and its marks are the means around their 10% and 90% points. Its count includes its share of the bonds, so a formally empty shell has one too.", "Energies are from the valence-band top, and states are counted down to −12 eV, or −17 for Cs 5p, Zr 4d and Se 4p. A shell may have gaps between its marks, so its centre is a mean and needn't be a level. Weight in a distant band can pull a mark far out, and the centre too.", "The shares of the highest filled and the lowest empty state are means over any states that are degenerate with them. Those within 0.3 eV can differ, since a flatter band nearby can outweigh that state.", "The rest of the states lies in shells that aren't named, such as most elements' outer s, or in no orbital, as between the atoms. Most metals' empty p shells aren't projected on, so their neighbours' counts and shares take in part of that weight.", "The empty d shell of Cs isn't projected on, so the other atoms' shares take in part of that weight.", "These states are calculated without spin–orbit coupling, which would split Cs 5p and Se 4p.", "The remaining notes are on the crystal's structure and ground state.", "r²SCAN's large moments can open a gap in a chalcogenide or pnictide of Fe, Co or Ni that is really a metal, as FeSe is, though a real gap may also be over twice as wide.", "r²SCAN+rVV10 can choose the wrong magnetic order, or give one to a crystal that really has none.", "r²SCAN puts the magnetic metals Cr, Fe and Co too low in energy beside many of their compounds, so this crystal's energy above the hull may be too high."], "values": {"filled_shells": {"Cs 5p": {"electrons_per_atom": 6.0, "centre_eV": -9.33, "lower_mark_eV": -9.8, "upper_mark_eV": -8.9}, "Fe 3d": {"electrons_per_atom": 6.6, "centre_eV": -2.6, "lower_mark_eV": -4.6, "upper_mark_eV": -0.4}, "Zr 4d": {"electrons_per_atom": 2.8, "centre_eV": null, "lower_mark_eV": null, "upper_mark_eV": -0.5}, "Se 4p": {"electrons_per_atom": 4.8, "centre_eV": -3.32, "lower_mark_eV": -5.0, "upper_mark_eV": -1.6}}, "shares_within_0.3_eV_of_the_valence_band_top_percent": {"Fe 3d": 66, "Zr 4d": 15, "Se 4p": 14, "the rest": 5}, "shares_within_0.3_eV_of_the_conduction_band_bottom_percent": {"Zr 4d": 57, "Fe 3d": 19, "Se 4p": 14, "the rest": 10}, "shares_of_the_highest_filled_state_percent": {"Fe 3d": 78, "Se 4p": 11, "Zr 4d": 6, "the rest": 5}, "shares_of_the_lowest_empty_state_percent": {"Zr 4d": 61, "Fe 3d": 14, "Se 4p": 11, "the rest": 13}}, "structure": {"cell": {"a": 9.331, "b": 3.905, "c": 10.079, "beta": 116.43}, "sites": [["Cs", "2e", 0.2418, 0.25, 0.2583], ["Fe", "2e", 0.0954, 0.25, 0.6175], ["Zr", "2e", 0.6941, 0.25, 0.1578], ["Se", "2e", 0.1185, 0.25, 0.867], ["Se", "2e", 0.5171, 0.25, 0.8529], ["Se", "2e", 0.7987, 0.25, 0.4587]], "relaxed_in": "r²SCAN+rVV10", "starting_structure": "a calculated one from the Alexandria database"}, "ground_state": {"method": "r²SCAN+rVV10", "program": "our DFT code", "energy_above_hull_meV_per_atom": 15, "magnetic_order": "antiferromagnetic"}, "notes_on_the_results": {"notes": ["Part of Zr 4d lies far down, among the s bands, which pull its lower mark down to −8.8 eV, and can pull its centre too, which comes out at −3.17 eV, so neither is given as a value.", "The highest energy at which Cs 5p holds most of the states is −8.77 eV, and the next band begins 3.10 eV above that."]}, "run_times": {"this_property": ["Our DFT code, r²SCAN+rVV10 single point with density of states (24 atoms, 96 k-points, 252-point k-mesh for the density of states, spin-polarised): 6.6 min on 16 vCPUs (Intel Xeon)."]}}